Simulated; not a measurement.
{"formula": "Mn4As3P", "space_group": "Pmm2", "property": "magnetocrystalline anisotropy and orbital moments", "method": {"name": "r²SCAN with spin–orbit coupling, in the projected form, by second variation, summed by tetrahedra, without the spins' canting", "program": "dft", "known_error": "On 20 ferromagnetic metals in our tests, given their measured structures and orders, it had the measured easy direction for 16 and the anisotropy constant within a factor of two for 10, but another order can reverse its sign. r²SCAN has no unique form for spins that can tilt. On 60 random magnets with small cells, in the DFT code but with smearing, older PAW data and coarser k-meshes, the spin–orbit part in its multicollinear form, which we trust less, differed from the projected form's by a median of 21%, and had the other sign for 6."}, "notes": ["The anisotropy is for 0 K, and includes the dipolar energy. We haven't tested the orbital moments against measurements.", "An element's sites are numbered as they come in the structure.", "The remaining notes are on the crystal's structure and ground state.", "r²SCAN can give a metal moments that are too large, or that the real one lacks, and can choose the wrong order.", "r²SCAN's large moments on Mn made several metals' volumes over 5% too large in our tests."], "caution": "Some of these results are doubtful; see the notes after them.", "values": {"anisotropy_constant_MJ_per_m3": 0.0015, "anisotropy_energy_meV_per_magnetic_atom": 0.0003, "hard_axis": "b", "direction_is_clear_of_the_k_point_error": false, "spin_magnetisation_T": 1.26, "orbital_moments_μB": {"spins along a": {"Mn1": 0.02, "Mn2": 0.019, "As2": 0.006, "As1": 0.007, "As3": 0.007}, "spins along c": {"Mn1": 0.017, "Mn2": 0.022, "As2": 0.006, "As1": 0.007, "As3": 0.007}}}, "structure": {"cell": {"a": 3.691, "b": 5.653, "c": 6.412}, "sites": [["Mn", "2g", 0, 0.2553, 0], ["Mn", "2h", 0.5, 0.2536, 0.4842], ["As", "1a", 0, 0, 0.3262], ["As", "1b", 0, 0.5, 0.6597], ["As", "1c", 0.5, 0, 0.8246], ["P", "1d", 0.5, 0.5, 0.1592]], "relaxed_in": "r²SCAN", "starting_structure": "a calculated one from the Open Quantum Materials Database"}, "ground_state": {"method": "r²SCAN", "program": "dft", "energy_above_hull_meV_per_atom": 17, "magnetic_order": "ferromagnetic"}, "notes_on_the_results": {"notes": ["Spin–orbit coupling is added to the collinear state by second variation. In r²SCAN the spin moments within atomic spheres are Mn1 3.65, Mn2 3.62, As2 −0.16, As1 −0.16, As3 −0.18, P −0.15 μB.", "The easiest direction comes out as a. Spins along c cost 0.0003 meV per magnetic atom more, and along b, the hardest, 0.0930. The barrier between the first two is K = 0.002 MJ/m³, to within about 0.034 from the k-points and how they are summed. K is too near its error, so which direction is easier isn't settled.", "In meV per magnetic atom, the energy along c less that along a is made of −0.0005 from spin–orbit coupling in second variation with smearing, +0.0003 from removing the smearing and +0.0005 from the dipolar fields between the atoms (without a sample's shape). Half the change in each element's spin–orbit energy is Mn +0.0009, As −0.0017, P +0.0003. That splits what two elements cause together equally between them, and would add up to the first part if second order were exact. The shares leave out what removing the smearing adds, so they are at best a rough guide to which element causes the anisotropy.", "Orbital moments are means over a site's atoms, projected on orthogonalised (Löwdin) atomic orbitals, in second variation, and positive where parallel to the atom's spin.", "The anisotropy field 2|K|/M would be 0.0030 T and the hardness 0.03, but no field, magnetic hardness or energy product is given as a value, since K's sign isn't settled.", "The elements' parts nearly cancel, so second variation may be far off a self-consistent result.", "The dipolar part is summed over the spin density of the run without spin–orbit coupling. It leaves out each atom's field on itself, taking an atom to be all the points that lie nearest to it.", "In its projected form, r²SCAN sees the spin density only along the direction that is being tested, so a tilt of the spins away from that direction has no exchange field. Symmetry lets the spins cant when they lie along some of these directions. The projected form leaves out the energy of that canting, which can exceed the whole anisotropy, and reverse its sign.", "The finest k-mesh has 9,450 points. The directions' energies are summed on it by tetrahedra, which have no smearing but converge more slowly with the k-mesh. The density, the spin and orbital moments and the elements' shares have a Gaussian smearing of 0.1 eV. The PAW data and the cutoff, of 528 eV, are the defaults of the DFT code.", "The remaining notes are on the crystal's structure and ground state.", "The crystal's relaxation began in space group Pm with 8 atoms in the primitive cell, and ended within 0.03 Å of the higher symmetry of space group Pmm2."]}, "run_times": {"this_property": ["r²SCAN single point (8 atoms, 350 k-points, spin-polarised): 36 s on 4 vCPUs (Intel Xeon).", "NumPy and SciPy, dipolar sum over the spin density: 4 s on 4 vCPUs (Intel Xeon).", "r²SCAN single point with force-theorem magnetic anisotropy, continued from the converged state, 2 runs (8 atoms, 350 k-points, spin-polarised): 5.7 min (2,800-point k-mesh for the non-self-consistent bands) and 11 min (9,450-point k-mesh for the non-self-consistent bands) on 4 vCPUs (Intel Xeon).", "Together these used 71 vCPU-minutes."]}}